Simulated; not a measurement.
{"formula": "La3ZnGa3", "space_group": "C2/m", "property": "relaxed structure and formation energy", "method": {"name": "r²SCAN", "program": "dft", "known_error": "On alloys and other crystals with few anions or none in our tests, it missed measured formation enthalpies by 0.05 eV per atom and volumes by 1.5% on average. Its competing phases and elements may have used any of our builds. Put on one zero, their energies agreed within 0.13 meV per atom in nine of ten, but about one magnetic run in fifty ended in another state."}, "notes": ["The hull is built from a list of measured and predicted phases of these elements, in the same method. Most of those were relaxed by a learned potential and then loosely by DFT, which in a few left the potential's cell as it was.", "The states at the Fermi level are averaged over about 0.1 eV.", "A label such as La1 counts that element's sites, in the structure's order.", "The formation energy is relative to double hcp La, hcp Zn and α-Ga.", "Our list of phases has no other structure of this formula, so none was compared."], "caution": "Some of these results are doubtful; see the notes after them.", "values": {"formation_energy_eV_per_atom": -0.648, "energy_above_hull_meV_per_atom": 15, "cohesive_energy_eV_per_atom": 3.76, "band_gap_eV": 0.0, "states_at_fermi_level_per_eV_per_atom": 0.57, "unenhanced_sommerfeld_coefficient_mJ_per_K2_per_mol_of_atoms": 1.34, "density_g_per_cm3": 6.4, "volume_Å3_per_atom": 25.63, "magnetic_order": "ferromagnetic", "kind_of_order_is_decided_in_this_method": false, "net_moment_μB_per_formula_unit": 0.38, "dimensions_of_bonding": 3, "is_polar": false, "nearest_neighbours_Å": {"Ga–Ga": 2.61, "Zn–Ga": 2.61, "La–Ga": 3.16}, "neighbours": {"La1": "7 Ga at 3.16 to 3.50 Å, 4 Zn (2 at 3.19, 1 at 3.22 and 1 at 3.35 Å) and 4 La (1 at 3.87, 1 at 3.99 and 2 at 4.09 Å)", "La2": "7 Ga (5 at 3.25 and 2 at 3.27 Å) and 4 La (1 at 3.71, 1 at 3.79 and 2 at 3.85 Å)", "La3": "6 Ga at 3.22 to 3.31 Å, 2 Zn at 3.43 Å and 6 La at 3.71 to 4.09 Å", "Zn": "4 Ga (1 at 2.61, 2 at 2.65 and 1 at 3.06 Å) and 6 La at 3.19 to 3.43 Å", "Ga1": "3 Zn (2 at 2.65 and 1 at 3.06 Å), 1 Ga at 2.68 Å and 6 La at 3.16 to 3.50 Å", "Ga2": "2 Ga at 2.61 and 2.66 Å (109° apart) and 7 La (2 at 3.22, 3 at 3.25 and 2 at 3.27 Å)", "Ga3": "1 Zn at 2.61 Å, 1 Ga at 2.66 Å (Zn–Ga–Ga 115°) and 7 La (4 at 3.25, 2 at 3.26 and 1 at 3.28 Å)"}, "lowest_mixture_of_other_formulas": [{"formula": "LaGa", "space_group": "Cmcm", "share_of_atoms": 0.571, "formation_energy_eV_per_atom": -0.69, "structure_is_from": "the Materials Project"}, {"formula": "LaZnGa", "space_group": "P6_3mc", "share_of_atoms": 0.429, "formation_energy_eV_per_atom": -0.627, "structure_is_by_analogy": true}], "energy_above_that_mixture_meV_per_atom": 15}, "structure": {"cell": {"a": 11.109, "b": 4.621, "c": 14.954, "beta": 110.79}, "sites": [["La", "4i", 0.0564, 0, 0.3873], ["La", "4i", 0.0947, 0, 0.9168], ["La", "4i", 0.2561, 0, 0.2218], ["Zn", "4i", 0.243, 0, 0.6082], ["Ga", "4i", 0.3716, 0, 0.4582], ["Ga", "4i", 0.3919, 0, 0.9271], ["Ga", "4i", 0.4436, 0, 0.7662]], "relaxed_in": "r²SCAN", "before_relaxation": {"source": "a calculated one from the Alexandria database", "space_group": "C2/m", "cell": {"a": 11.13, "b": 4.63, "c": 14.654, "beta": 108.78}, "sites": [["La", "4i", 0.0582, 0, 0.3873], ["La", "4i", 0.0922, 0, 0.9131], ["La", "4i", 0.2587, 0, 0.2148], ["Zn", "4i", 0.2406, 0, 0.609], ["Ga", "4i", 0.3718, 0, 0.4554], ["Ga", "4i", 0.3902, 0, 0.9314], ["Ga", "4i", 0.4395, 0, 0.7645]]}}, "notes_on_the_results": {"notes": ["DFT reaches this structure both by itself and after a learned potential has taken the relaxation's first steps. No distortion of lower symmetry was looked for, except any that an order of spins or orbitals brings, so the crystal may be unstable against one.", "The magnetic order is undecided, since a rougher run with opposed spins, which are slight within the atomic spheres, ended near or below parallel spins and wasn't followed up. DFT often gives a metal weak moments that the real one lacks, so this one's may not be real."]}, "run_times": {"relaxation_and_ground_state": ["The learned potential PET-MAD, first guess at the structure, which DFT may not use (14 atoms): 14 s on 4 vCPUs (Intel Xeon).", "r²SCAN single point, 2 runs (14 atoms, 36 k-points, spin-polarised): 73 to 83 s each on 4 vCPUs (Intel Xeon).", "r²SCAN single point, 12 runs: from 8 s (14 atoms, 120 k-points, light settings) to 81 s (14 atoms, 120 k-points, spin-polarised, light settings) on 16 vCPUs, summing to 7.3 min.", "r²SCAN relaxation, 3 runs (14 atoms): from 49 s (48 k-points, spin-polarised, 5 steps) to 1.9 min (120 k-points, spin-polarised, 10 steps) on 16 vCPUs, summing to 3.6 min.", "r²SCAN single point with band energies (14 atoms, 288 k-points, bands at 215 k-points, spin-polarised): 87 s on 16 vCPUs (AMD EPYC).", "Together these used 3.5 vCPU-hours."]}}